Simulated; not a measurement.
{"formula": "AgO", "space_group": "P2_1/c", "property": "phonon spectrum", "method": {"name": "harmonic phonons by finite displacements in r²SCAN", "program": "The DFT code for the forces and phonopy 4.13 for the interpolation, with our own scripts for the force constants and sums", "known_error": "In our tests of r²SCAN on insulators without moments, the highest optical frequency at Γ, without any longitudinal shift, was typically 1.3% from the measured one (91 crystals) and the entropy at 298 K 1.2% (62), with nine in ten within about 6 and 4%, but one soft polar mode was 30% too low."}, "notes": ["The force constants are from frozen waves at 12 distinct wavevectors, on a superlattice that is at least 11 Å across. The softest waves were calculated again with more k-points.", "The sums over the modes are given whether or not the crystal survives to each temperature, and leave out anharmonicity and thermal expansion.", "An instability between the calculated wavevectors could be missed, as could a weak one to a uniform strain.", "The Debye temperature is that of a Debye spectrum with the same mean frequency, and can lie far from the usual one, which rests on the sound waves.", "The dispersion's lines are in the reciprocal axes of the conventional cell, and run from Γ up to the wave that doubles the primitive cell. A point with * is interpolated, which is least sure for the lowest branches, and can make a real mode imaginary. Without the LO–TO splitting, its longitudinal modes may be too low at ζ = 0, and any interpolated point is less sure.", "Wavevectors q are in the reciprocal axes of the conventional cell."], "caution": "Some of these results are doubtful; see the notes after them.", "values": {"has_imaginary_modes": false, "highest_frequency_cm-1": 553, "optical_frequencies_at_gamma_cm-1": [55, 63, 77, 80, 132, 148, 158, 196, 216, 251, 295, 374, 386, 387, 423, 460, 479, 509, 529, 540, 543], "frequencies_at_zone_boundary_cm-1": {"q = (1/2, 0, 0)": [35, 37, 52, 56, 65, 86, 115, 115, 117, 144, 166, 245, 275, 322, 335, 352, 445, 453, 475, 481, 493, 529, 535, 536], "q = (0, 0, 1/2)": [41, 41, 57, 57, 79, 79, 105, 105, 159, 159, 176, 176, 304, 304, 344, 344, 450, 450, 487, 487, 510, 510, 540, 540], "q = (1/2, 1/2, 1/2)": [51, 51, 65, 65, 90, 90, 113, 113, 158, 158, 215, 215, 265, 265, 396, 396, 401, 401, 470, 470, 525, 525, 542, 542], "q = (1/2, 0, 1/2)": [51, 51, 60, 60, 96, 96, 112, 112, 146, 146, 175, 175, 306, 306, 337, 337, 460, 460, 482, 482, 504, 504, 530, 530], "q = (1/2, 1/2, 0)": [51, 51, 64, 64, 77, 77, 123, 123, 142, 142, 174, 174, 320, 320, 364, 364, 438, 438, 480, 480, 508, 508, 538, 538], "q = (0, 1/2, 1/2)": [54, 54, 77, 77, 105, 105, 116, 116, 122, 122, 195, 195, 308, 308, 360, 360, 449, 449, 490, 490, 490, 490, 536, 536], "q = (0, 1/2, 0)": [60, 60, 64, 64, 101, 101, 121, 121, 143, 143, 170, 170, 313, 313, 361, 361, 430, 430, 477, 477, 515, 515, 538, 538]}, "dispersion_cm-1": {"(ζ, 0, 0)": {"ζ = 0": [0, 0, 0, 55, 63, 77, 80, 132, 147, 158, 196, 216, 251, 295, 374, 386, 387, 423, 460, 479, 509, 529, 540, 543], "ζ = 1/8*": [9, 15, 31, 54, 63, 75, 81, 131, 146, 156, 190, 226, 250, 298, 367, 376, 399, 431, 461, 481, 506, 529, 539, 542], "ζ = 1/4*": [19, 29, 49, 59, 63, 74, 83, 126, 142, 150, 179, 246, 248, 307, 355, 366, 415, 444, 465, 485, 498, 530, 537, 540], "ζ = 3/8*": [27, 43, 43, 61, 66, 85, 92, 120, 133, 146, 169, 246, 266, 316, 341, 357, 433, 451, 475, 483, 491, 530, 536, 537], "ζ = 1/2": [35, 37, 52, 56, 65, 86, 115, 115, 117, 144, 166, 245, 275, 322, 335, 352, 445, 453, 475, 481, 493, 529, 535, 536]}, "(0, ζ, 0)": {"ζ = 0": [0, 0, 0, 55, 63, 77, 80, 132, 147, 158, 196, 216, 251, 295, 374, 386, 387, 423, 460, 479, 509, 529, 540, 543], "ζ = 1/8*": [17, 26, 36, 59, 69, 79, 80, 130, 148, 156, 190, 221, 249, 302, 371, 385, 392, 425, 467, 479, 506, 529, 543, 545], "ζ = 1/4": [35, 45, 54, 69, 77, 88, 90, 125, 146, 148, 179, 215, 261, 316, 364, 380, 404, 431, 477, 483, 496, 529, 540, 553], "ζ = 3/8*": [50, 58, 61, 71, 84, 108, 110, 122, 134, 149, 168, 193, 288, 324, 356, 372, 418, 435, 476, 484, 500, 526, 536, 549], "ζ = 1/2": [60, 60, 64, 64, 101, 101, 121, 121, 143, 143, 170, 170, 313, 313, 361, 361, 430, 430, 477, 477, 515, 515, 538, 538]}, "(0, 0, ζ)": {"ζ = 0": [0, 0, 0, 55, 63, 77, 80, 132, 147, 158, 196, 216, 251, 295, 374, 386, 387, 423, 460, 479, 509, 529, 540, 543], "ζ = 1/8*": [9, 14, 33, 56, 64, 79, 80, 129, 143, 157, 193, 226, 244, 300, 371, 372, 401, 428, 464, 481, 512, 530, 537, 540], "ζ = 1/4*": [21, 27, 51, 62, 66, 79, 93, 121, 134, 157, 185, 226, 250, 310, 356, 364, 417, 439, 475, 486, 519, 523, 532, 538], "ζ = 3/8*": [34, 36, 52, 64, 72, 81, 107, 109, 139, 159, 177, 201, 278, 318, 341, 354, 436, 450, 485, 487, 510, 519, 533, 541], "ζ = 1/2": [41, 41, 57, 57, 79, 79, 105, 105, 159, 159, 176, 176, 304, 304, 344, 344, 450, 450, 487, 487, 510, 510, 540, 540]}}, "density_of_states": {"bin_width_cm-1": 40, "percent_of_modes": [2, 18, 11, 10, 6, 3, 2, 5, 5, 4, 5, 8, 10, 11]}, "mean_frequency_cm-1": 272, "mean_frequency_by_element_cm-1": {"Ag": 142, "O": 402}, "debye_temperature_of_the_mean_frequency_K": 522, "widest_gap_cm-1": 0, "zero_point_energy_meV_per_atom": 50.6, "vibrational_free_energy_meV_per_atom": {"50 K": 50, "100 K": 46, "200 K": 30, "298 K": 5, "600 K": -109, "1000 K": -318}, "vibrational_entropy_J_per_K_mol_atoms": {"50 K": 4.1, "100 K": 10.3, "200 K": 20.2, "298 K": 28.0, "600 K": 43.7, "1000 K": 56.1}, "isochoric_heat_capacity_J_per_K_mol_atoms": {"50 K": 6.5, "100 K": 11.3, "200 K": 17.7, "298 K": 20.8, "600 K": 23.7, "1000 K": 24.5}, "isochoric_specific_heat_at_298_K_J_per_g_K": 0.336, "mean_on_site_force_constant_N_per_m": {"Ag": 222, "O": 167}, "rms_displacement_along_one_axis_at_298_K_Å": {"Ag": 0.113, "O": 0.109}, "rms_displacement_along_one_axis_at_0_K_Å": {"Ag": 0.042, "O": 0.059}, "rms_displacement_by_axis_at_298_K_Å": {"Ag": {"a": 0.111, "b": 0.121, "c": 0.109}, "O": {"a": 0.111, "b": 0.116, "c": 0.098}}}, "measured": ["Measured: heat capacity 44 J/(mol K) (298 K).", "Measured: heat capacity 22 J/(K·mol of atoms) (298 K).", "Measured: standard entropy 117 J/(mol K) for Ag2O2, or 29.25 J/(K·mol of atoms) (single crystal, 298 K).", "Measured: standard entropy 28 cal/(mol K) for Ag2O2 (298 K).", "Measured: standard entropy 58.5 J/(mol K) (298 K)."], "structure": {"cell": {"a": 5.797, "b": 3.53, "c": 5.535, "beta": 107.13}, "sites": [["Ag", "2a", 0, 0, 0], ["Ag", "2d", 0.5, 0, 0.5], ["O", "4e", 0.2068, 0.1684, 0.7803]], "relaxed_in": "r²SCAN", "starting_structure": "a measured one from the Crystallography Open Database"}, "ground_state": {"method": "r²SCAN", "program": "dft", "energy_above_hull_meV_per_atom": 0, "magnetic_order": "none"}, "notes_on_the_results": {"notes": ["With so small a gap the electrons are smeared by 0.15 eV, as a metal's are, which can put some of them across it.", "The band gap in r²SCAN is too small for Born charges, so the LO–TO splitting is left out near Γ, and the top of each band of modes may be too low. So may the highest frequency, and any gap between the bands may be too wide or not be real.", "The zone's boundary is listed only where a wave doubles the cell. The softest mode there has 79% of its kinetic energy on Ag and 21% on O, and moves the atoms mostly along c.", "The spectrum has no gap wider than 6 cm⁻¹.", "The remaining notes are on the crystal's structure and ground state.", "In r²SCAN, a gap as narrow as this crystal's is often half the real one, or less."]}, "run_times": {"this_property": ["r²SCAN single point, 96 runs: from 11 s (8 atoms, 960 k-points) to 2.5 min (32 atoms, 240 k-points) on 16 vCPUs (AMD EPYC), summing to 99 min.", "phonopy, phonon spectrum and thermal properties from given force constants (8 atoms): 2 s on 4 vCPUs (Intel Xeon).", "phonopy, phonon density of states from given force constants (8 atoms): 2 s on 4 vCPUs (Intel Xeon).", "phonopy, phonon dispersion from given force constants (8 atoms): 1 s on 4 vCPUs (Intel Xeon).", "Together these used 26 vCPU-hours."]}}